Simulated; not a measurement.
{"formula": "Zn4B6O12S", "space_group": "I-43m", "property": "Seebeck coefficient against doping and temperature", "of": {"carriers": "electrons"}, "method": {"name": "Boltzmann equation at a constant relaxation time, on r²SCAN's bands with spin–orbit coupling", "program": "The DFT code and BoltzTraP2 26.3.1"}, "notes": ["BoltzTraP2 interpolated the bands from 52 k-points that symmetry leaves distinct, and misses further points near the edges by about 2 meV.", "Each mass is that of one parabolic band with as many electrons and the same conductivity or Seebeck coefficient.", "While one sign of carrier conducts, the coefficient depends on how the relaxation time changes with energy, and not on its length. The second set of values has scattering in proportion to the density of states, which in doped crystals missed measurements by more, nearly always falling short, and sometimes had the wrong sign.", "The highest power factor is sought among the dopings of 10¹⁷ to 10²¹ per cm³ that give the coefficient the carriers' own sign, and leave the Fermi level within 0.5 eV of the gap.", "Doping only moves the Fermi level in the static crystal's bands, which is crude at 10²¹ per cm³. Phonon drag and polarons are left out, and whether the crystal can be so doped or so heated isn't calculated.", "The remaining notes are on the crystal's structure and ground state.", "The gap in r²SCAN is typically 20 to 30% too narrow, by our tests."], "caution": "Some of these results are doubtful; see the notes after them.", "values": {"net_doping_per_cm3": [1e+18, 1e+19, 1e+20, 1e+21], "seebeck_coefficient_microvolt_per_K": {"300 K": [-406, -215, -70, null], "600 K": [-497, -302, -127, null], "900 K": [-551, -354, -170, null]}, "seebeck_coefficient_with_scattering_by_density_of_states_microvolt_per_K": {"300 K": [-355, -170, -43, null], "600 K": [-446, -252, -86, null], "900 K": [-497, -301, -121, null]}, "conductivity_over_relaxation_time_1e18_per_ohm_m_s": {"300 K": [0.054, 0.53, 5.0, null], "600 K": [0.052, 0.51, 4.9, null], "900 K": [0.049, 0.49, 4.7, null]}, "fermi_level_above_the_conduction_band_bottom_eV": {"300 K": [-0.06, 0.01, 0.15, null], "600 K": [-0.17, -0.04, 0.13, null], "900 K": [-0.31, -0.12, 0.1, null]}, "conductivity_mass_in_electron_masses": {"300 K": [0.52, 0.53, 0.56, null], "600 K": [0.55, 0.55, 0.58, null], "900 K": [0.57, 0.58, 0.6, null]}, "seebeck_mass_in_electron_masses": {"300 K": [0.51, 0.51, 0.52, null], "600 K": [0.51, 0.52, 0.52, null], "900 K": [0.52, 0.52, 0.53, null]}, "highest_power_factor_over_relaxation_time_1e10_W_per_m_K2_s": {"300 K": 2.9, "600 K": 7.9, "900 K": 14}, "doping_at_that_power_factor_per_cm3": {"300 K": 3e+19, "600 K": 9e+19, "900 K": 2e+20}, "seebeck_coefficient_at_that_power_factor_microvolt_per_K": {"300 K": -130, "600 K": -137, "900 K": -141}, "gap_of_these_bands_eV": 5.36}, "structure": {"cell": {"a": 7.622}, "sites": [["Zn", "8c", 0.1711, 0.1711, 0.1711], ["B", "12d", 0.25, 0.5, 0], ["O", "24g", 0.1429, 0.1429, 0.425], ["S", "2a", 0, 0, 0]], "relaxed_in": "r²SCAN", "starting_structure": "a measured one from the Crystallography Open Database"}, "ground_state": {"method": "r²SCAN", "program": "dft", "energy_above_hull_meV_per_atom": 0, "magnetic_order": "none"}, "notes_on_the_results": {"notes": ["The bands have a gap of 5.36 eV, against a gap of 5.37 eV without spin–orbit coupling.", "Within 0.3 eV of their bottom, the conduction bands have minima at Γ (one valley).", "A null Seebeck coefficient at one doping is where the Fermi level would lie over 0.5 eV beyond the gap, which wasn't calculated."], "on_the_method": {"known_error": "In our only tests with gaps over 1 eV in r²SCAN, on three oxides and TiCoSb, whose gaps reach 2.2 eV, it fell short of all 14 measured coefficients, typically by a third."}}, "run_times": {"this_property": ["r²SCAN+SOC single point with band energies, 3 runs (23 atoms, 4×4×4 k-mesh): from 16 s (bands at 11 k-points) to 51 s (bands at 53 k-points) on 16 vCPUs (AMD EPYC), summing to 89 s.", "BoltzTraP2, band interpolation and Boltzmann transport (23 atoms, 26 bands, 52 irreducible k-points): 10 s on 4 vCPUs (AMD EPYC).", "BoltzTraP2, band interpolation and search for valleys (23 atoms, 26 bands, 52 irreducible k-points): 3 s on 4 vCPUs (AMD EPYC).", "Together these used 25 vCPU-minutes."]}}